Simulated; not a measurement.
{"formula": "MnGa2TeSe3", "space_group": "P1", "property": "surface energy and band edges", "of": {"face": "(1 -1 0)", "terminations": ["GaTeSe, with GaSe2 at 2.03 Å beneath it as cut", "Mn, with GaSe2 at 0.13 Å beneath it as cut"]}, "method": {"name": "r²SCAN+rVV10 on a slab", "program": "dft"}, "notes": ["The cut breaks 2.2 Ga–Se (2.43 Å), 2.2 Ga–Te (2.60 Å) and 2.2 Mn–Se (2.54 Å) bonds per nm², for the two new faces together.", "The slab's two sides differ, so its energy and stress are their means, and any pair of numbers is in the order of the terminations.", "The slab is bare and stoichiometric. A learned potential (PET-OMat) chose its cut.", "The values leave out spin–orbit coupling.", "The remaining notes are on the crystal's structure and ground state.", "Without a U, the gap in r²SCAN+rVV10 of a compound with moments on an open d shell can be several times too narrow.", "r²SCAN+rVV10 can choose the wrong magnetic order, or give one to a crystal that really has none."], "caution": "Some of these results are doubtful; see the notes after them.", "values": {"mean_surface_energy_J_per_m2": null, "ionisation_energy_eV": null, "electron_affinity_eV": null}, "structure": {"cell": {"a": 5.723, "b": 5.824, "c": 6.787, "alpha": 113.96, "beta": 114.34, "gamma": 90.85}, "sites": [["Mn", "1a", 0, 0, 0], ["Ga", "1a", 0.5281, 0.4875, 0.012], ["Ga", "1a", 0.7842, 0.2587, 0.5209], ["Te", "1a", 0.3974, 0.8602, 0.2925], ["Se", "1a", 0.156, 0.1219, 0.7491], ["Se", "1a", 0.626, 0.6048, 0.7459], ["Se", "1a", 0.9085, 0.3944, 0.2776]], "relaxed_in": "r²SCAN+rVV10", "starting_structure": "a calculated one from the Open Quantum Materials Database", "slab": {"atoms": 70, "thickness_A": 20.6, "surface_cell": {"a": 6.79, "b": 13.44, "gamma": 101.4}}}, "ground_state": {"method": "r²SCAN+rVV10", "program": "dft", "energy_above_hull_meV_per_atom": 15, "magnetic_order": "antiferromagnetic"}, "notes_on_the_results": {"notes": ["As cut, the slab has an electric field inside, from a polar cut or from charge that passes between its sides, and it wasn't relaxed. Another termination of this face needn't have one. Such a field tilts a slab's levels, and makes its energy depend on its thickness. So its figures are unreliable, and none is given as a value."], "on_the_method": {"known_error": "None applies, since it gives no value."}}, "run_times": {"this_property": ["The learned potential PET-OMat, first guess at the structure, which DFT may not use (14 atoms): 13 s on 4 vCPUs (AMD EPYC).", "The learned potential PET-OMat, screening and relaxations of candidate slabs, 6 runs (at most 96 atoms): from 70 s (1 face) to 4.6 min (14 faces) on 16 vCPUs (AMD EPYC), summing to 13 min.", "r²SCAN+rVV10 single point, 35 runs (spin-polarised): from 14 s (14 atoms, 30 k-points) to 10 min (70 atoms, 40 k-points, cell with vacuum) on 16 vCPUs (AMD EPYC), summing to 1.8 h.", "r²SCAN+rVV10 relaxation in a fixed cell, 2 runs (spin-polarised, cell with vacuum, 10 steps): 74 s (28 atoms, 6 k-points) and 2.7 min (42 atoms, 8 k-points) on 16 vCPUs (AMD EPYC).", "r²SCAN+rVV10 single point with band energies, 2 runs (spin-polarised): 12 s (14 atoms, 24 k-points, bands at 1 k-point) and 3.6 min (42 atoms, 15 k-points, bands at 22 k-points, cell with vacuum) on 16 vCPUs (AMD EPYC).", "HSE06 single point with band energies (14 atoms, 24 k-points, bands at 5 k-points, spin-polarised): 89 s on 16 vCPUs (AMD EPYC).", "HSE06 single point (28 atoms, 6 k-points, spin-polarised, cell with vacuum): 3.8 min on 16 vCPUs (AMD EPYC).", "Together these used 36 vCPU-hours.", "These runs were for 10 cuts of its faces together."]}}